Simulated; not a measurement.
{"formula": "Fe5Sn", "space_group": "C2/m", "property": "orbital make-up of the electronic states", "method": {"name": "r²SCAN, with Löwdin's projections of the states", "program": "our DFT code", "known_error": "In our tests on 61 crystals, our DFT code and VASP agreed within 0.05 eV on a centre and 1 point on a share nine times in ten, but another choice of orbitals often changes a share by 10 to 60% of itself, and typically moves a centre by 0.1 eV, or by 0.3 for an early metal's d and 0.7 for a metal's p."}, "notes": ["Our DFT code projects the states on free atoms' orbitals, made orthogonal by Löwdin's method, and our own script averages over energy, so counts and shares are approximate.", "A shell's centre is the mean energy of the middle 80% of its filled states, over all its element's atoms, and its marks are the means around their 10% and 90% points. Its count includes its share of the bonds, so a formally empty shell has one too.", "Energies are from the Fermi level, and states are counted down to −12 eV, or −17 for Sn 5s and Sn 5p. A shell may have gaps between its marks, so its centre is a mean and needn't be a level. Weight in a distant band can pull a mark far out, and the centre too.", "Densities of states are of both spins, and are converged to about 5%, except beside narrow peaks and in dips. Those at the Fermi level are averaged over about 0.1 eV, so beside a steep edge they take in its tail.", "The rest of the states lies in shells that aren't named, such as most elements' outer s, or in no orbital, as between the atoms. Most metals' empty p shells aren't projected on, so their neighbours' counts and shares take in part of that weight.", "These states are calculated without spin–orbit coupling, which would split Sn 5p.", "The remaining notes are on the crystal's structure and ground state.", "r²SCAN puts the magnetic metals Cr, Fe and Co too low in energy beside many of their compounds, so one that has been made can seem unstable, most of all where that element is among its competing phases. r²SCAN puts grey tin, the reference for Sn, about 0.1 eV per atom too far below white tin, the metal (against the real difference in Mehl et al., arXiv:2010.07168). So a metal's formation energy can be about 0.1 eV too high for each Sn atom, as our fit to measured intermetallics also finds, with a wide scatter. That changes its energy above the hull only where elemental Sn is a competing phase.", "r²SCAN can give a metal moments that are too large, or that the real one lacks, and can choose the wrong order."], "values": {"filled_shells": {"Fe 3d": {"electrons_per_atom": 6.8, "centre_eV": -2.51, "lower_mark_eV": -4.5, "upper_mark_eV": -0.9}, "Sn 5s": {"electrons_per_atom": 1.4, "centre_eV": -8.93, "lower_mark_eV": -10.4, "upper_mark_eV": -3.7}, "Sn 5p": {"electrons_per_atom": 3.3, "centre_eV": -4.36, "lower_mark_eV": -6.5, "upper_mark_eV": -1.3}}, "states_at_the_fermi_level_per_eV_per_atom": 0.47, "mean_states_per_eV_per_atom_in_ranges_from_the_fermi_level": {"−1.5 to 0 eV": 1.07, "−0.3 to 0 eV": 0.48, "0 to 0.3 eV": 0.39, "0 to 1.5 eV": 0.54}, "shares_at_the_fermi_level_percent": {"Fe 3d": 77, "Sn 5p": 9, "Sn 5s": 1, "the rest": 13}, "states_at_the_fermi_level_per_eV_per_atom_of_its_element": {"Fe 3d": 0.44, "Sn 5s": 0.034, "Sn 5p": 0.26}}, "structure": {"cell": {"a": 8.914, "b": 4.179, "c": 5.203, "beta": 125.72}, "sites": [["Fe", "2a", 0, 0, 0], ["Fe", "4i", 0.3225, 0, 0.1401], ["Fe", "4i", 0.3449, 0, 0.6675], ["Sn", "2c", 0, 0, 0.5]], "relaxed_in": "r²SCAN", "starting_structure": "a calculated one from the Alexandria database"}, "ground_state": {"method": "r²SCAN", "program": "our DFT code", "energy_above_hull_meV_per_atom": 35, "magnetic_order": "ferromagnetic"}, "notes_on_the_results": {"notes": ["Within 1.5 eV of the Fermi level the density of states, per eV and atom and averaged over about 0.1 eV, is highest (1.85) at −1.35 eV. Within 1.5 eV of the Fermi level it is lowest (0.31) at +0.30 eV."]}, "run_times": {"this_property": ["Our DFT code, r²SCAN single point with density of states (6 atoms, 11×11×11 k-mesh, 20×20×20 k-mesh for the density of states, spin-polarised): 2.2 min on 16 vCPUs (AMD EPYC)."]}}